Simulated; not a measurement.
{"material": "amorphous Dy₀.₇Hf₀.₃O₁.₆₅ on monolayer MoS₂", "family": "amorphous insulators on monolayer channels", "design": {"channel": "MoS2", "host": "Dy", "guest": "Hf", "share": 0.3, "nitrogen": 0}, "what": "one periodic stack of partly crystallised Dy₀.₇Hf₀.₃O₁.₆₅ and monolayer MoS₂, with two interfaces", "formula": "Dy28Hf12Mo12H8O70S24", "method": "A stack is periodic, with one perfect trigonal prismatic sheet of 12 formula units between the two faces of a film of the insulator. The film was melted and quenched alone by the learned potential PET-MAD, with every mass set to 25 u, and four hydrogens on each face, which extra anions balance (two H₂O in an oxide). Restraints kept it within 21 Å, the anions apart, and each hydrogen on an anion near its face. That potential, with D3's dispersion, laid the sheet on the film and set the stack's height. Then r²SCAN+rVV10 relaxed its atoms for up to about eight steps at Γ, and r²SCAN at one other k-point lined up the sheet and the film's middle by the potentials at their atoms. The insulator's edges are medians over 6 cells of the glass alone, which PET-MAD quenched and r²SCAN relaxed. They are from PBE0 with 1/ε∞ of exact exchange, in one snapshot of PET-MAD's zero-point and 300 K vibrations. The sheet is cut from the 2H crystal, as r²SCAN+rVV10 relaxes that. Its edges are the free sheet's in HSE06, each moved as spin–orbit coupling moves r²SCAN's. The code is our DFT code, but for the crystal, the spin–orbit shifts and the glass's ε∞, which are VASP's.", "check_against_measurements": {"summary": "This method failed its check, against 20 barriers for holes by photoemission on MoS₂ and WS₂ of one or more layers. A change of insulator was 1.31 eV off (root mean square), where 0.5 was allowed and predicting no change gives 1.28. The values were 1.0 eV off, and the worst, one each of TiO₂ and ZnO, 2.5 eV. Three changes of channel on silica were 0.95 eV off, against 0.57. Six conduction edges by internal photoemission were from 0.4 eV too low to 1.4 eV too high. These figures are from before hydrogen was tethered to the anions in the melt. The channel's gap, which the barrier for electrons subtracts, is unchecked, as are the density, the permittivity and the bonds.", "properties": {}}, "known_limit": "Where our DFT code holds a lanthanide's 4f shell in the core, it uses pslibrary's PAW files with an added f projector. That projector was set by agreement with VASP, so a repeat in VASP isn't wholly independent.", "caveats": ["The barriers rest on the dipoles of the film's faces, which the potential and the assumed amount of hydrogen set, and the standard errors leave that out. The potential feels no long-range field, and nothing keeps a film unpolarised. So a stack's barriers are for the film's middle, between faces whose own can differ by 2 eV. An insulator that is grown on a sheet may meet it quite differently, and its screening of the sheet's gap isn't included.", "A stack has a gap if r²SCAN gives it over 0.3 eV at its one k-point. The others are averaged in, and the mean is unsound if they are the majority.", "The learned potential treated Dy as Y. DFT has Dy with its 4f shell in the core, so the edges leave out any 4f levels.", "By our own rule, a cell is partly crystallised if its cations' strongest Bragg peak is over half a perfect crystal's. Glassy ones have 0.15 to 0.4 of it, and some lie between.", "The hybrid's gaps of these glasses can miss those of real films by about 2 eV either way. Silica's is 9.9 eV against a measured 8.9 (Afanas'ev and Stesmans, 2000).", "The quick quench leaves defects in some films, such as molecules of water, or silicon with under four anions."], "this_stack": {"electron_barrier_ev": 3.382, "hole_barrier_ev": 0.399, "r2scan_gap_at_one_k_point_ev": 1.452}, "mean_of_all_stacks": {"electron_barrier_ev": 3.273, "hole_barrier_ev": 0.509, "percent_with_a_gap": 100.0}, "partly_crystallised": true, "strongest_bragg_peak_of_the_cations": 0.584, "closest_pair_across_without_hydrogen": {"atoms": "S–O", "angstrom": 2.97}, "hydrogens_on_no_anion": 0, "oxygens_with_two_or_more_hydrogens": 0, "quench_ps": 14.7, "structure_from_learned_potential": {"lattice_angstrom": [[11.0, 0.0, 0.0], [-5.5, 9.526, 0.0], [0.0, 0.0, 23.13]], "sites_fractional": [["Mo", 0.1992, 0.6863, 0.0665], ["S", 0.8661, 0.3533, 0.9979], ["S", 0.8642, 0.3525, 0.1324], ["Mo", 0.365, 0.02, 0.0656], ["S", 0.0358, 0.6893, 0.9997], ["S", 0.0316, 0.6866, 0.1331], ["Mo", 0.2008, 0.1863, 0.0654], ["S", 0.8678, 0.8523, 0.9966], ["S", 0.865, 0.8526, 0.1311], ["Mo", 0.366, 0.5202, 0.0658], ["S", 0.0355, 0.1885, 0.9972], ["S", 0.0341, 0.1876, 0.1306], ["Mo", 0.5324, 0.8523, 0.0641], ["S", 0.1984, 0.52, 0.9989], ["S", 0.1987, 0.5189, 0.1335], ["Mo", 0.5341, 0.3554, 0.0643], ["S", 0.1996, 0.0199, 0.9981], ["S", 0.1992, 0.02, 0.1334], ["Mo", 0.6998, 0.6869, 0.0638], ["S", 0.3652, 0.3535, 0.9985], ["S", 0.369, 0.3544, 0.1325], ["Mo", 0.8678, 0.0192, 0.0631], ["S", 0.5311, 0.6848, 0.9972], ["S", 0.5348, 0.6885, 0.1317], ["Mo", 0.6991, 0.1863, 0.0644], ["S", 0.3641, 0.8529, 0.9986], ["S", 0.3672, 0.8541, 0.1328], ["Mo", 0.866, 0.5208, 0.0652], ["S", 0.5313, 0.1859, 0.9979], ["S", 0.5337, 0.1896, 0.1315], ["Mo", 0.0334, 0.854, 0.0656], ["S", 0.7004, 0.521, 0.9966], ["S", 0.6996, 0.5223, 0.1314], ["Mo", 0.0326, 0.3538, 0.0652], ["S", 0.699, 0.0194, 0.9966], ["S", 0.7021, 0.0185, 0.1295], ["O", 0.8176, 0.3043, 0.7031], ["Dy", 0.1117, 0.5815, 0.827], ["O", 0.3902, 0.2677, 0.7444], ["O", 0.4946, 0.0128, 0.5996], ["Dy", 0.4227, 0.098, 0.5131], ["O", 0.0378, 0.2123, 0.4851], ["O", 0.2409, 0.4703, 0.8008], ["O", 0.1031, 0.1127, 0.3494], ["O", 0.4355, 0.4066, 0.8706], ["Dy", 0.6793, 0.8987, 0.271], ["Dy", 0.8932, 0.8085, 0.6228], ["O", 0.8926, 0.8525, 0.8044], ["O", 0.6685, 0.5284, 0.4321], ["Dy", 0.3033, 0.1266, 0.3748], ["Dy", 0.1056, 0.9118, 0.7652], ["O", 0.4948, 0.8137, 0.7032], ["Hf", 0.6157, 0.9945, 0.4001], ["Dy", 0.7234, 0.7253, 0.4849], ["O", 0.4751, 0.2421, 0.4379], ["O", 0.5375, 0.3104, 0.6466], ["Hf", 0.6604, 0.2115, 0.6398], ["Dy", 0.9357, 0.1253, 0.6678], ["Hf", 0.5363, 0.4503, 0.7119], ["O", 0.6262, 0.454, 0.2768], ["O", 0.3247, 0.6623, 0.8797], ["O", 0.4955, 0.6575, 0.4319], ["O", 0.9217, 0.7634, 0.4124], ["O", 0.2007, 0.0154, 0.4634], ["O", 0.9348, 0.5724, 0.8847], ["Hf", 0.1289, 0.0983, 0.5253], ["Hf", 0.4126, 0.9227, 0.7553], ["O", 0.7834, 0.0535, 0.3388], ["Hf", 0.0892, 0.4191, 0.4488], ["Dy", 0.8751, 0.5277, 0.7018], ["O", 0.2383, 0.0222, 0.5806], ["Dy", 0.3925, 0.723, 0.4983], ["Dy", 0.7927, 0.6236, 0.8354], ["O", 0.1101, 0.3982, 0.3669], ["O", 0.1201, 0.3074, 0.7083], ["O", 0.374, 0.3889, 0.3607], ["Dy", 0.2558, 0.8416, 0.617], ["O", 0.8975, 0.0538, 0.2411], ["O", 0.214, 0.6381, 0.4248], ["Hf", 0.9911, 0.5592, 0.5651], ["O", 0.6414, 0.7081, 0.8479], ["O", 0.4997, 0.5942, 0.756], ["O", 0.2229, 0.9044, 0.3561], ["O", 0.1621, 0.7384, 0.5305], ["O", 0.306, 0.9744, 0.8135], ["O", 0.1142, 0.1888, 0.6037], ["O", 0.3914, 0.4527, 0.6551], ["O", 0.7552, 0.9226, 0.4397], ["O", 0.6979, 0.4784, 0.765], ["Dy", 0.904, 0.9388, 0.3734], ["O", 0.7171, 0.5914, 0.6592], ["O", 0.7657, 0.7797, 0.3119], ["O", 0.617, 0.2907, 0.5397], ["O", 0.3786, 0.7195, 0.6012], ["O", 0.2661, 0.4811, 0.4924], ["O", 0.0428, 0.9856, 0.6854], ["O", 0.5002, 0.8407, 0.3367], ["O", 0.831, 0.6362, 0.5477], ["O", 0.3209, 0.2728, 0.5276], ["O", 0.5844, 0.9589, 0.8039], ["O", 0.145, 0.1289, 0.8151], ["O", 0.0239, 0.6989, 0.6389], ["O", 0.2497, 0.7105, 0.7538], ["Hf", 0.5806, 0.884, 0.6208], ["O", 0.9841, 0.6721, 0.7777], ["O", 0.8733, 0.0947, 0.7632], ["Dy", 0.7139, 0.3465, 0.4451], ["Dy", 0.6353, 0.2614, 0.2909], ["Hf", 0.4123, 0.382, 0.2783], ["O", 0.5802, 0.046, 0.243], ["Dy", 0.3162, 0.5782, 0.7077], ["Dy", 0.131, 0.7894, 0.4364], ["Hf", 0.438, 0.5705, 0.8434], ["O", 0.7537, 0.8867, 0.6648], ["O", 0.7305, 0.1577, 0.4549], ["Dy", 0.3473, 0.6059, 0.3538], ["Dy", 0.8142, 0.0661, 0.515], ["O", 0.6008, 0.2362, 0.8493], ["Hf", 0.0777, 0.2615, 0.7891], ["O", 0.5494, 0.5463, 0.538], ["O", 0.5358, 0.0965, 0.3551], ["O", 0.4901, 0.6071, 0.2764], ["O", 0.4493, 0.9303, 0.4615], ["O", 0.6282, 0.8427, 0.5428], ["Dy", 0.7663, 0.5915, 0.3485], ["Dy", 0.4409, 0.4293, 0.4561], ["O", 0.2621, 0.6877, 0.2797], ["Dy", 0.7368, 0.1938, 0.7859], ["Dy", 0.2692, 0.1517, 0.6608], ["Dy", 0.6851, 0.854, 0.7641], ["Dy", 0.3701, 0.9175, 0.2949], ["Dy", 0.0459, 0.2363, 0.3003], ["O", 0.9633, 0.3509, 0.8184], ["O", 0.4021, 0.189, 0.2848], ["Dy", 0.3764, 0.2028, 0.8322], ["O", 0.1006, 0.482, 0.6002], ["O", 0.8126, 0.4237, 0.6117], ["O", 0.5687, 0.1015, 0.7137], ["O", 0.9241, 0.9359, 0.5424], ["Dy", 0.2544, 0.4123, 0.5812], ["Hf", 0.6504, 0.4688, 0.5819], ["O", 0.9442, 0.4607, 0.4845], ["O", 0.7862, 0.402, 0.355], ["O", 0.7634, 0.1077, 0.6071], ["O", 0.2797, 0.9603, 0.6977], ["O", 0.2284, 0.3463, 0.25], ["H", 0.9378, 0.0298, 0.2094], ["H", 0.5766, 0.0524, 0.2015], ["H", 0.1932, 0.6261, 0.2524], ["H", 0.5877, 0.6425, 0.2879], ["H", 0.3697, 0.7472, 0.9019], ["H", 0.6031, 0.2003, 0.8871], ["H", 0.9051, 0.5095, 0.9172], ["H", 0.9163, 0.932, 0.8292]]}, "structure_after_r2scan": {"lattice_angstrom": [[11.0, 0.0, 0.0], [-5.5, 9.526, 0.0], [0.0, 0.0, 23.13]], "sites_fractional": [["Mo", 0.2419, 0.7026, 0.0653], ["S", 0.9104, 0.3711, 0.9977], ["S", 0.9082, 0.3705, 0.1326], ["Mo", 0.4091, 0.0378, 0.0648], ["S", 0.0776, 0.7043, 0.9974], ["S", 0.0757, 0.7044, 0.1326], ["Mo", 0.2435, 0.205, 0.0656], ["S", 0.91, 0.8703, 0.9961], ["S", 0.91, 0.8712, 0.131], ["Mo", 0.409, 0.5373, 0.0666], ["S", 0.0787, 0.2063, 0.9969], ["S", 0.0755, 0.203, 0.1319], ["Mo", 0.5755, 0.8707, 0.0637], ["S", 0.2427, 0.5357, 0.9984], ["S", 0.2417, 0.5366, 0.134], ["Mo", 0.5764, 0.3726, 0.0653], ["S", 0.2439, 0.0394, 0.9971], ["S", 0.2425, 0.0368, 0.1327], ["Mo", 0.7425, 0.7046, 0.0642], ["S", 0.4095, 0.372, 0.9987], ["S", 0.4104, 0.3711, 0.1341], ["Mo", 0.9101, 0.038, 0.0632], ["S", 0.5735, 0.7021, 0.9973], ["S", 0.5781, 0.7071, 0.1327], ["Mo", 0.7424, 0.2041, 0.0642], ["S", 0.4075, 0.8701, 0.9971], ["S", 0.4085, 0.8697, 0.132], ["Mo", 0.9095, 0.5385, 0.0647], ["S", 0.5754, 0.2051, 0.9974], ["S", 0.5767, 0.2064, 0.1319], ["Mo", 0.077, 0.871, 0.0643], ["S", 0.7417, 0.5377, 0.997], ["S", 0.7437, 0.5398, 0.1323], ["Mo", 0.0766, 0.3705, 0.0656], ["S", 0.7422, 0.0378, 0.9958], ["S", 0.743, 0.0366, 0.1302], ["O", 0.8059, 0.2985, 0.7018], ["Dy", 0.0989, 0.5783, 0.8214], ["O", 0.3748, 0.2656, 0.7452], ["O", 0.477, 0.0072, 0.5995], ["Dy", 0.4065, 0.0921, 0.5148], ["O", 0.023, 0.2031, 0.4814], ["O", 0.2227, 0.4673, 0.7922], ["O", 0.0962, 0.107, 0.3498], ["O", 0.3949, 0.3931, 0.8698], ["Dy", 0.6784, 0.9016, 0.2756], ["Dy", 0.877, 0.8011, 0.6223], ["O", 0.8759, 0.8471, 0.802], ["O", 0.6538, 0.5239, 0.4333], ["Dy", 0.2967, 0.122, 0.3758], ["Dy", 0.0906, 0.9009, 0.7634], ["O", 0.4854, 0.8183, 0.7042], ["Hf", 0.6014, 0.9864, 0.4041], ["Dy", 0.7067, 0.7198, 0.4866], ["O", 0.4646, 0.2381, 0.4397], ["O", 0.527, 0.3087, 0.6484], ["Hf", 0.6452, 0.2075, 0.639], ["Dy", 0.9134, 0.1105, 0.6686], ["Hf", 0.5202, 0.4461, 0.7109], ["O", 0.6221, 0.4506, 0.2775], ["O", 0.3131, 0.6636, 0.8732], ["O", 0.481, 0.6535, 0.434], ["O", 0.9124, 0.7586, 0.4139], ["O", 0.1892, 0.0092, 0.4629], ["O", 0.9253, 0.5698, 0.8841], ["Hf", 0.1125, 0.0879, 0.5248], ["Hf", 0.4003, 0.9238, 0.7549], ["O", 0.7787, 0.0525, 0.3416], ["Hf", 0.0766, 0.4133, 0.447], ["Dy", 0.8577, 0.5205, 0.7009], ["O", 0.2182, 0.0171, 0.5817], ["Dy", 0.3745, 0.7155, 0.5011], ["Dy", 0.7837, 0.6229, 0.8332], ["O", 0.1046, 0.3966, 0.3645], ["O", 0.1121, 0.2676, 0.7077], ["O", 0.3642, 0.386, 0.3608], ["Dy", 0.2403, 0.8421, 0.6191], ["O", 0.8937, 0.0558, 0.2392], ["O", 0.201, 0.6312, 0.4251], ["Hf", 0.9812, 0.5548, 0.5669], ["O", 0.6204, 0.6928, 0.8463], ["O", 0.4875, 0.5962, 0.7513], ["O", 0.2169, 0.9005, 0.357], ["O", 0.154, 0.7333, 0.5319], ["O", 0.288, 0.9656, 0.8144], ["O", 0.0844, 0.1772, 0.6005], ["O", 0.3711, 0.4406, 0.6541], ["O", 0.7393, 0.9181, 0.4413], ["O", 0.6814, 0.4723, 0.7656], ["Dy", 0.898, 0.9382, 0.3787], ["O", 0.7041, 0.5866, 0.6593], ["O", 0.764, 0.7823, 0.3146], ["O", 0.6011, 0.2836, 0.5422], ["O", 0.3652, 0.7139, 0.6055], ["O", 0.2491, 0.4734, 0.4928], ["O", 0.0219, 0.973, 0.6845], ["O", 0.4943, 0.8374, 0.3375], ["O", 0.817, 0.6288, 0.5475], ["O", 0.3028, 0.2642, 0.5279], ["O", 0.5682, 0.9551, 0.8057], ["O", 0.1236, 0.1146, 0.8155], ["O", 0.0086, 0.6946, 0.6392], ["O", 0.2336, 0.7132, 0.748], ["Hf", 0.568, 0.8824, 0.6206], ["O", 0.9686, 0.6662, 0.7763], ["O", 0.8562, 0.0883, 0.7643], ["Dy", 0.7019, 0.3434, 0.4494], ["Dy", 0.6301, 0.2572, 0.2953], ["Hf", 0.409, 0.3794, 0.2792], ["O", 0.582, 0.0476, 0.2443], ["Dy", 0.3125, 0.594, 0.6985], ["Dy", 0.1224, 0.7858, 0.4372], ["Hf", 0.4155, 0.5606, 0.8372], ["O", 0.7365, 0.8787, 0.6646], ["O", 0.712, 0.1504, 0.4579], ["Dy", 0.3403, 0.6034, 0.3557], ["Dy", 0.8039, 0.0631, 0.5163], ["O", 0.5753, 0.2175, 0.8491], ["Hf", 0.0649, 0.2526, 0.7879], ["O", 0.5343, 0.5401, 0.5387], ["O", 0.5248, 0.0901, 0.3571], ["O", 0.4831, 0.6038, 0.2761], ["O", 0.4319, 0.9218, 0.4623], ["O", 0.6109, 0.8369, 0.543], ["Dy", 0.7578, 0.5894, 0.3517], ["Dy", 0.426, 0.4228, 0.4575], ["O", 0.2499, 0.6848, 0.2827], ["Dy", 0.7245, 0.1913, 0.785], ["Dy", 0.2421, 0.1517, 0.6639], ["Dy", 0.6686, 0.8485, 0.7654], ["Dy", 0.3665, 0.9163, 0.297], ["Dy", 0.0456, 0.2328, 0.2999], ["O", 0.9507, 0.3486, 0.8155], ["O", 0.3987, 0.1861, 0.2865], ["Dy", 0.3561, 0.1947, 0.8308], ["O", 0.0921, 0.4835, 0.6067], ["O", 0.8, 0.4185, 0.6111], ["O", 0.5568, 0.0986, 0.7135], ["O", 0.9063, 0.925, 0.5402], ["Dy", 0.2312, 0.3984, 0.581], ["Hf", 0.6376, 0.4645, 0.5823], ["O", 0.9335, 0.4508, 0.4873], ["O", 0.7769, 0.3991, 0.3593], ["O", 0.746, 0.1002, 0.6069], ["O", 0.2679, 0.9668, 0.6985], ["O", 0.2257, 0.3323, 0.2458], ["H", 0.9415, 0.0239, 0.214], ["H", 0.5806, 0.0574, 0.203], ["H", 0.1506, 0.6278, 0.2759], ["H", 0.5818, 0.6402, 0.2855], ["H", 0.369, 0.7601, 0.8854], ["H", 0.5575, 0.144, 0.8766], ["H", 0.8895, 0.4901, 0.9097], ["H", 0.9147, 0.9378, 0.8211]]}, "definitions": "The barrier for holes is the channel's valence edge less the insulator's, and that for electrons is the insulator's conduction edge less the channel's. By our own rule, the glass's valence edge passes over one filled level for every 20 anions, which in oxides usually puts it 0.2 to 0.7 eV under the highest, and with nitrogen can put it further. Its conduction edge passes over up to as many empty levels that are spread over fewer than ten atoms.", "run_times": ["r²SCAN and HSE06 on the channel in our DFT code, 2 runs (3 to 12 atoms): 8 to 30 s each on 16 vCPUs (AMD EPYC, Intel Xeon).", "melt, quench and vibrations of the glass with PET-MAD, 6 runs (98 atoms): 1,525 to 2,389 s each on 4 vCPUs (AMD EPYC).", "r²SCAN relaxation of the glass in our DFT code, 6 runs (98 atoms): 122 to 829 s each on 16 vCPUs (AMD EPYC).", "levels of the glass in our DFT code, once with HSE06 and twice with dielectric-dependent PBE0, 6 runs (98 atoms): 315 to 816 s each on 16 vCPUs (AMD EPYC, Intel Xeon).", "melt and quench of the film with PET-MAD, 16 runs (118 atoms): 1,806 to 2,232 s each on 4 vCPUs (AMD EPYC).", "relaxation of the sheet on the film with PET-MAD and D3, 16 runs (154 atoms): 450 to 944 s each on 4 vCPUs (AMD EPYC).", "r²SCAN+rVV10 relaxation of the stack in our DFT code, 16 runs (154 atoms): 80 to 267 s each on 16 vCPUs (AMD EPYC, Intel Xeon)."]}